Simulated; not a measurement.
{"property": "hyperfine couplings of a paramagnetic defect, as ESR and ENDOR would see them", "host": "α-Al₂O₃", "formula": "Al2O3", "defect": "Tc on a site of Al", "symbol": "Tc_Al", "charge": 3, "spin_S": "1/2", "method": "Every coupling is calculated by DFT, and not measured, in the plane-wave PAW program VASP 6.6.1 (a patched build), with the tensors as in Szász, Hornos, Marsman and Gali (Phys. Rev. B 88, 075202). Each is under its method's name: the screened hybrid HSE06; DD-PBE0, an unscreened hybrid with a share of 1/ε∞ = 0.322 of exact exchange (with ε∞ from r²SCAN in our DFT code); the meta-GGA r²SCAN; or the GGA PBEsol. With less exact exchange a trapped carrier tends to spread further. The cell has 190 sites, on r²SCAN's lattice from our DFT code, with the Γ point alone, a cutoff of 400 eV and the PAW files Al_GW, O and Tc_sv_GW. The starting structure and the spin came from an earlier search over sites, shapes and spins, in r²SCAN and HSE06 in our DFT code. HSE06 relaxed it at that spin, aiming at forces under 0.05 eV/Å. Each method was then made self-consistent at that one structure and spin, from HSE06's orbitals. The contact term includes VASP's perturbative term for the core's polarisation at O and Tc, which VASP finds with a GGA's potential in every method. It leaves out the frozen core's polarisation at Al. The calculation is scalar-relativistic, with no spin–orbit coupling, and so has no g shift and no orbital term. It has no vibrations either. Nuclear spins, moments and abundances are from EasySpin's table, after Stone (IAEA INDC(NDS)-0658 and 0650).", "lab_check": "For transition-metal guests' own nuclei, the method missed its check against 28 measured couplings: HSE06's median error in a coupling's size was 39%, with 8 within 30%. DD-PBE0's was 39%, r²SCAN's 51% and PBEsol's 48%. Even the 16 d³ and d⁵ ions of V to Fe, which have little orbital moment, were all too small in size in HSE06, by 30 to 57%. The 5 d⁷ and d⁸ ions of Co, Ni and Cu, whose orbital term is left out, were all too large, by 15 to 216%. For nuclei other than transition-metal guests' own, the method passed its check against 73 measured couplings of 45 centres: HSE06's median error in a coupling's size was 7%, with 65 within 30%. DD-PBE0's was 7%, r²SCAN's 10% and PBEsol's 19%. HSE06's median error in 16 measured quadrupole couplings' sizes was 8%, and 58 of 71 centres had the point group of their source's model. Signs weren't checked, and many of the measured values were read from abstracts or from others' tables. Another 8 measured centres have no finished calculation.", "known_error": "In tests in HSE06 on a few centres, the largest coupling of the atom with the most spin changed by up to 7% in a cell twice as large (5 centres, in SiC, AlN, Si₃N₄ and HfO₂), by up to 3% with a higher cutoff and finer grids (9 centres), and by under 1% when relaxed further (10). In the first two of those tests, weaker couplings changed by up to 11% and 6%. All of those were at the Γ point. For five more centres in smaller cells of InGaZnO₄, In₂O₃ and ZnO, three of them at a mean-value point, the higher cutoff and finer grids changed none by over 4%. In narrower gaps the spin reaches further, and the errors are larger: for Se⁺ in Si, in PBEsol, 512 sites on a mesh changed the nearest Si's coupling by about 20%, and a weaker one by over a factor of two. Each PAW file was tested on a few small radicals or free ions, against all-electron X2C in PySCF in the same functional, with the coupling's operator by our own code. Each isotope below has VASP's error in a for the worst test with s-like spin, and for the worst with pure p or d spin, whose a comes from polarisation alone, where there was such a test. Those errors are percentages of the all-electron HSE06 value, and a positive one lies on the side away from zero. With p or d spin, much of r²SCAN's and PBEsol's difference from HSE06 in a is this error in the core's treatment, so b and the atoms' spins compare the functionals more fairly. The field gradients weren't tested in that way. Quadrupole couplings of B, Zn, Ga, Ge and In may be somewhat off. Searching 47 defects again, with three times the random moves, found a state that was over 0.1 eV lower at 5 of their 154 stable charges (3%), all in oxides.", "definitions": "Couplings are for H = S·A·I, with the state's whole spin S, and include the sign of the isotope's magnetic moment. The isotropic part a is the contact term. The axial part b is half of the dipolar principal value of largest size, so an axial tensor has a + 2b along its axis and a − b across it. At g = 2, 28.0 MHz splits a line by 1 mT. Vzz is the electric field gradient's principal value of largest size, and η is |Vxx − Vyy|/|Vzz|. In the methods other than HSE06, b and Vzz are from the principal values whose axes lie nearest to HSE06's. An atom's spin is the net spin, in electrons, of all the space that is nearer to it than to any other atom, so a vacancy's is shared among its neighbours. The parts by angular momentum are those within its PAW sphere, which misses much of a diffuse orbital and can take in some of a neighbour's. Places are in Å from the defect's middle. They and the axes are in the Cartesian frame of the primitive cell below. A small v is a vacancy.", "notes": ["Spin lies in the d shell of Tc. Except in high-spin d⁵ and octahedral d³, the missing orbital term can change its couplings by up to a factor of three, or even their sign.", "The quadrupole coupling of Al may be somewhat too small, through its PAW file."], "structure_in_HSE06": {"in_words": "One Tc lies on a 6-fold site of Al, with 6 O at 1.76 to 1.97 Å.", "atoms_as_element_x_y_z_spin": ["Tc 0.00 0.00 0.00 0.76", "O 0.76 -1.31 0.89 -0.02", "O -1.63 -0.01 0.85 0.07", "O 0.75 1.44 0.90 0.10", "O -0.70 1.29 -1.29 -0.01", "O -0.79 -1.24 -1.29 0.02", "O 1.48 -0.01 -1.30 0.05"]}, "spin_on_all_atoms_by_element": {"HSE06": {"Al": 0.02, "O": 0.22, "Tc": 0.76}, "DD-PBE0": {"Al": 0.02, "O": 0.2, "Tc": 0.78}, "r²SCAN": {"Al": 0.03, "O": 0.22, "Tc": 0.76}, "PBEsol": {"Al": 0.03, "O": 0.29, "Tc": 0.68}}, "isotopes": {"⁹⁹Tc": {"I": "9/2", "γ/2π_MHz/T": 9.629, "Q_barn": -0.129, "natural_abundance_percent": 0.0, "tests_on_radicals": {"with pure d spin": {"all_electron_a_in_HSE06_MHz": -621, "VASP's_error_percent": {"HSE06": 1, "r²SCAN": 2, "PBEsol": 0}}}}, "¹⁷O": {"I": "5/2", "γ/2π_MHz/T": -5.774, "Q_barn": -0.0256, "natural_abundance_percent": 0.038, "tests_on_radicals": {"with s-like spin": {"all_electron_a_in_HSE06_MHz": -275, "VASP's_error_percent": {"HSE06": 3, "r²SCAN": 15, "PBEsol": 6}}, "with pure p spin": {"all_electron_a_in_HSE06_MHz": -58.8, "VASP's_error_percent": {"HSE06": 5, "r²SCAN": 69, "PBEsol": 19}}, "VASP's_error_in_b_in_HSE06_percent": 2}}, "²⁷Al": {"I": "5/2", "γ/2π_MHz/T": 11.103, "Q_barn": 0.1466, "natural_abundance_percent": 100.0, "tests_on_radicals": {"with s-like spin": {"all_electron_a_in_HSE06_MHz": 640, "VASP's_error_percent": {"HSE06": -1, "r²SCAN": -5, "PBEsol": 0}}, "with pure p spin": {"all_electron_a_in_HSE06_MHz": -118, "VASP's_error_percent": {"HSE06": 4, "r²SCAN": 11, "PBEsol": -4}}, "VASP's_error_in_b_in_HSE06_percent": 0}}}, "about_the_shells": "No symmetry was imposed on the runs. The approximate point group has those of the crystal's operations that keep the nearby atoms within 0.07 Å (0.2 Å in a flexible network, if its bonds match), and the main spins and their couplings within 15%, in HSE06 or on a mesh if one was run. Spins and tensors are averaged over it, since the supercell and its k-point often have less symmetry than the defect. Where they split like nuclei by more than that, the group found is too low. A shell is the nuclei of one element that lie about as far from the defect's middle and whose principal values match within about 5% of the largest, by symmetry or by chance. Its values are their mean, and its place, neighbours and axis are those of one of them. Only the defect's own atoms, those with the most spin and the most strongly coupled are given, and none that lies nearly as close to the defect's image in the next cell. The values are for one frozen structure, whose spin can be gathered on fewer atoms than ESR finds. A real centre that hops or tunnels between like distortions shows their average, and one on another of the host's sites may differ.", "approximate_point_group": "C1", "shells": [{"nucleus": "⁹⁹Tc", "count": 1, "role": "the defect's own and the one with the most spin in HSE06", "place_Å": "0.00 0.00 0.00", "neighbours": "6 O at 1.76 to 1.97 Å", "spin_on_each_atom": {"HSE06": 0.761, "DD-PBE0": 0.777, "r²SCAN": 0.76, "PBEsol": 0.683}, "spin_in_its_sphere_in_HSE06": {"s": 0.003, "p": 0.003, "d": 0.752, "f": 0.001}, "isotropic_a_MHz": {"HSE06": -336, "DD-PBE0": -374, "r²SCAN": -329, "PBEsol": -228}, "core's_part_of_a_in_HSE06_MHz": -83.9, "axial_b_MHz": {"HSE06": -135, "DD-PBE0": -138, "r²SCAN": -123, "PBEsol": -125}, "principal_values_in_HSE06_MHz": [-607, -221, -180], "axis_of_b_in_HSE06": "0.33 -0.61 0.72", "quadrupole_coupling_eQVzz/h_MHz": {"HSE06": -37.3, "DD-PBE0": -38.4, "r²SCAN": -34.1, "PBEsol": -34.2}, "η_in_HSE06": 0.23}, {"nucleus": "¹⁷O", "count": 1, "place_Å": "0.75 1.44 0.90", "from_the_nearest_atom_with_the_most_spin_Å": 1.85, "neighbours": "1 Tc at 1.85 Å and 3 Al at 1.93 to 2.13 Å", "spin_on_each_atom": {"HSE06": 0.102, "DD-PBE0": 0.1, "r²SCAN": 0.101, "PBEsol": 0.11}, "spin_in_its_sphere_in_HSE06": {"s": 0.001, "p": 0.075}, "isotropic_a_MHz": {"HSE06": -6.46, "DD-PBE0": -7.71, "r²SCAN": -11.8, "PBEsol": -1.66}, "core's_part_of_a_in_HSE06_MHz": 13.4, "axial_b_MHz": {"HSE06": -19.2, "DD-PBE0": -19.2, "r²SCAN": -18.3, "PBEsol": -18.3}, "principal_values_in_HSE06_MHz": [-44.8, 14.8, 10.6], "axis_of_b_in_HSE06": "0.77 -0.15 -0.62", "quadrupole_coupling_eQVzz/h_MHz": {"HSE06": 3.42, "DD-PBE0": 3.51, "r²SCAN": 3.24, "PBEsol": 2.95}, "η_in_HSE06": 0.92}, {"nucleus": "¹⁷O", "count": 1, "place_Å": "-1.63 -0.01 0.85", "from_the_nearest_atom_with_the_most_spin_Å": 1.84, "neighbours": "1 Tc at 1.84 Å and 3 Al at 1.93 to 2.16 Å", "spin_on_each_atom": {"HSE06": 0.066, "DD-PBE0": 0.063, "r²SCAN": 0.07, "PBEsol": 0.081}, "spin_in_its_sphere_in_HSE06": {"s": 0.001, "p": 0.043}, "isotropic_a_MHz": {"HSE06": -3.64, "DD-PBE0": -4.3, "r²SCAN": -8.54, "PBEsol": -1.08}, "core's_part_of_a_in_HSE06_MHz": 7.97, "axial_b_MHz": {"HSE06": -15.6, "DD-PBE0": -15.7, "r²SCAN": -15.0, "PBEsol": -14.6}, "principal_values_in_HSE06_MHz": [-34.8, 16.5, 7.45], "axis_of_b_in_HSE06": "0.16 0.75 0.64", "quadrupole_coupling_eQVzz/h_MHz": {"HSE06": -2.92, "DD-PBE0": -3.01, "r²SCAN": -2.71, "PBEsol": -2.47}, "η_in_HSE06": 0.74}, {"nucleus": "¹⁷O", "count": 1, "place_Å": "1.48 -0.01 -1.30", "from_the_nearest_atom_with_the_most_spin_Å": 1.97, "neighbours": "3 Al at 1.92 to 2.10 Å and 1 Tc at 1.97 Å", "spin_on_each_atom": {"HSE06": 0.048, "DD-PBE0": 0.046, "r²SCAN": 0.051, "PBEsol": 0.056}, "spin_in_its_sphere_in_HSE06": {"s": 0.001, "p": 0.032}, "isotropic_a_MHz": {"HSE06": -4.97, "DD-PBE0": -5.35, "r²SCAN": -8.49, "PBEsol": -3.09}, "core's_part_of_a_in_HSE06_MHz": 5.62, "axial_b_MHz": {"HSE06": -8.56, "DD-PBE0": -8.43, "r²SCAN": -8.45, "PBEsol": -8.74}, "principal_values_in_HSE06_MHz": [-22.1, 4.31, 2.88], "axis_of_b_in_HSE06": "0.61 0.73 0.31", "quadrupole_coupling_eQVzz/h_MHz": {"HSE06": 3.53, "DD-PBE0": 3.6, "r²SCAN": 3.3, "PBEsol": 3.12}, "η_in_HSE06": 0.55}, {"nucleus": "²⁷Al", "count": 1, "place_Å": "-2.49 -1.43 -0.45", "from_the_nearest_atom_with_the_most_spin_Å": 2.91, "neighbours": "6 O at 1.79 to 2.11 Å", "spin_on_each_atom": {"HSE06": 0.005, "DD-PBE0": 0.005, "r²SCAN": 0.006, "PBEsol": 0.007}, "spin_in_its_sphere_in_HSE06": {"s": 0.002, "p": 0.002}, "isotropic_a_MHz": {"HSE06": 17.4, "DD-PBE0": 16.4, "r²SCAN": 19.4, "PBEsol": 22.8}, "axial_b_MHz": {"HSE06": 1.77, "DD-PBE0": 1.73, "r²SCAN": 1.76, "PBEsol": 1.9}, "principal_values_in_HSE06_MHz": [20.9, 15.8, 15.4], "axis_of_b_in_HSE06": "0.87 0.49 0.11", "quadrupole_coupling_eQVzz/h_MHz": {"HSE06": -4.13, "DD-PBE0": -4.19, "r²SCAN": -3.89, "PBEsol": -3.88}, "η_in_HSE06": 0.31}, {"nucleus": "²⁷Al", "count": 1, "place_Å": "-2.42 1.47 1.79", "from_the_nearest_atom_with_the_most_spin_Å": 3.35, "neighbours": "6 O at 1.84 to 1.95 Å", "spin_on_each_atom": {"HSE06": 0.004, "DD-PBE0": 0.004, "r²SCAN": 0.005, "PBEsol": 0.005}, "spin_in_its_sphere_in_HSE06": {"s": 0.001, "p": 0.002, "d": 0.001}, "isotropic_a_MHz": {"HSE06": 8.09, "DD-PBE0": 7.64, "r²SCAN": 9.94, "PBEsol": 11.0}, "axial_b_MHz": {"HSE06": 1.53, "DD-PBE0": 1.5, "r²SCAN": 1.59, "PBEsol": 1.67}, "principal_values_in_HSE06_MHz": [11.2, 6.7, 6.42], "axis_of_b_in_HSE06": "-0.53 0.66 0.53", "quadrupole_coupling_eQVzz/h_MHz": {"HSE06": -2.93, "DD-PBE0": -2.98, "r²SCAN": -2.73, "PBEsol": -2.7}, "η_in_HSE06": 0.99}, {"nucleus": "¹⁷O", "count": 1, "place_Å": "-0.79 -1.24 -1.29", "from_the_nearest_atom_with_the_most_spin_Å": 1.95, "neighbours": "3 Al at 1.91 to 2.12 Å and 1 Tc at 1.95 Å", "spin_on_each_atom": {"HSE06": 0.024, "DD-PBE0": 0.023, "r²SCAN": 0.025, "PBEsol": 0.028}, "spin_in_its_sphere_in_HSE06": {"p": 0.01}, "isotropic_a_MHz": {"HSE06": 1.0, "DD-PBE0": 0.97, "r²SCAN": -1.56, "PBEsol": 1.31}, "core's_part_of_a_in_HSE06_MHz": 1.9, "axial_b_MHz": {"HSE06": -5.18, "DD-PBE0": -5.17, "r²SCAN": -5.12, "PBEsol": -5.0}, "principal_values_in_HSE06_MHz": [-9.36, 6.92, 5.44], "axis_of_b_in_HSE06": "0.95 0.02 -0.31", "quadrupole_coupling_eQVzz/h_MHz": {"HSE06": -2.93, "DD-PBE0": -3.04, "r²SCAN": -2.66, "PBEsol": -2.45}, "η_in_HSE06": 0.86}, {"nucleus": "²⁷Al", "count": 1, "place_Å": "-0.02 2.81 2.27", "from_the_nearest_atom_with_the_most_spin_Å": 3.61, "neighbours": "6 O at 1.81 to 2.08 Å", "spin_on_each_atom": {"HSE06": 0.004, "DD-PBE0": 0.004, "r²SCAN": 0.005, "PBEsol": 0.006}, "spin_in_its_sphere_in_HSE06": {"s": 0.001, "p": 0.001, "d": 0.001}, "isotropic_a_MHz": {"HSE06": 4.78, "DD-PBE0": 4.17, "r²SCAN": 6.5, "PBEsol": 8.67}, "axial_b_MHz": {"HSE06": 1.23, "DD-PBE0": 1.19, "r²SCAN": 1.3, "PBEsol": 1.4}, "principal_values_in_HSE06_MHz": [7.25, 3.63, 3.47], "axis_of_b_in_HSE06": "-0.23 0.74 0.63", "quadrupole_coupling_eQVzz/h_MHz": {"HSE06": 4.69, "DD-PBE0": 4.75, "r²SCAN": 4.43, "PBEsol": 4.42}, "η_in_HSE06": 0.12}], "agreement_between_methods": {"about": "Each is against HSE06. The overlap is 1 − Σ|s − s′|/Σ(|s| + |s′|) over all atoms, and is 1 where their spins are the same. The counts and the mean are over the shells above that have a principal value of 5 MHz or more in HSE06, and the mean is of the changes' sizes, in the principal value whose axis lies nearest to that of HSE06's largest.", "DD-PBE0": {"overlap_of_the_atoms'_spins": 0.98, "shells_with_the_same_sign_of_a": "8 of 8", "same_strongest_shell": true, "mean_change_in_the_largest_principal_value_percent": 4}, "r²SCAN": {"overlap_of_the_atoms'_spins": 0.98, "shells_with_the_same_sign_of_a": "7 of 8", "same_strongest_shell": true, "mean_change_in_the_largest_principal_value_percent": 15}, "PBEsol": {"overlap_of_the_atoms'_spins": 0.92, "shells_with_the_same_sign_of_a": "8 of 8", "same_strongest_shell": true, "mean_change_in_the_largest_principal_value_percent": 22}}, "host_crystal": {"space_group": "R-3c", "primitive_cell_Å": ["-4.7596 0.0000 0.0000", "2.3798 -4.1219 0.0000", "-2.3798 1.3740 4.3321"], "supercell_matrix": [[-2, -3, -1], [0, 2, -1], [3, 0, -1]], "nearest_image_Å": 12.7}, "run_times": ["a rough start in PBEsol or PBEsol+U, an HSE06 relaxation, and the couplings in HSE06 and then in the three other methods, in VASP (190 atoms): 5,772 s on 16 vCPUs (Intel Xeon)."]}